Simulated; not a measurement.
{"series": "Guests making the same hops into vacancies of amorphous WSi₂, in which only the guest changes", "guest": "Pd", "host": "amorphous WSi₂", "what": "One Pd atom on a site of W, hopping into a vacancy of that site's element beside it. A real glass needn't diffuse by vacancies, which can close up, above all when it's warm.", "method": "Plane-wave PAW DFT in our DFT code, in neutral cells at the host's own lattice, with a Gaussian smearing of 0.1 eV and no vibrational terms. r²SCAN relaxed the atoms to about 0.025 eV/Å, and ran climbing-image elastic bands to 0.06, at the one k-point (¼, ¼, ¼) and without the program's default test that a top has only one unstable direction. Its energies are single points with a search for lower electronic states, on a shifted 2×2×2 mesh, with a smooth cutoff centred on 510 eV, and are extrapolated to no smearing. PBEsol and RPBE have the same structures, scaled to the host's volume in that functional, with no relaxation or search of their own, so a very low barrier can come out negative. They start from r²SCAN's state, or for a foreign guest from V to Ni afresh, with a moment on it.", "search": "The learned potential PET-MAD-S 1.6 tried 24 random vacancies, each with up to three of its nearest like atoms. 23 stayed open at both ends of a hop with a barrier, and each took its easiest such hop. r²SCAN ran 12 of them for the host's own atom, and these are among those that it confirmed. So they aren't a fair sample of all its sites, and probably favour that atom over a guest. A guest starts from that atom's band. The potential also relaxed three bowed paths for it, and r²SCAN ran the lowest that went another way, if that was about as low. Other neighbours' hops, and the vacancy's way back round the guest, weren't tried.", "definitions": "The substitution energy is that of exchanging a host atom for the guest, with both elements as reservoirs. It and the binding count from any lower state to which the host relaxed once its atom was put back (host_settled_by_eV). A vacancy's formation energy is against its own element too. The binding is positive where the guest makes the vacancy cheaper to form. The barrier is the path's top over its start. The activation over the host's own atom is the guest's barrier, less that atom's on the same hop and less the binding. An element's reference is its crystal, relaxed in each functional: face-centred cubic Pd (μB an atom: 0.4 in r²SCAN, 0.2 in PBEsol, 0.4 in RPBE, though the real metal is no magnet); body-centred cubic W. A rate is (kT/h) exp(−barrier/kT), with that prefactor assumed, for a guest that is already at the start. It ignores the hop back, and so is no rate of diffusion. Neighbours lie within 0.45 Å of the sum of the two covalent radii. Charges and volumes are Bader's, and are null where the program warned of unstable basins at or beside the guest, and for Be, whose charges proved erratic. Moments are Hirshfeld's, and in a host that is otherwise no magnet a small one on the cell alone may be an artefact. atoms_near lists those within 3.6 Å of the guest, by their x, y and z from it in Å. band is at the one k-point, and gives each image's distance of the guest from its start in Å, and its energy in eV. Of the other bands, an unfinished one was usually stopped as too high, so its top is no saddle, and one to no well ends under 0.05 eV below its top. band's_warnings are the program's own codes. estimated_change_at_a_relaxed_volume_eV comes from the pressures and the bulk modulus, and isn't included in any value.", "lab_check": "This sort of host hasn't been checked. In metallic glasses, changes between guests in the main method's mean activation over the host's own atom missed those in measured activation energies of diffusion by 105% of their size.", "known_errors": "Sites differ, and one guest's barriers in one host scatter by a median 60% of their mean. A missed path leaves a barrier too high. Twice as many bowed paths from another seed moved 48 barriers by a mean of 0.000 eV (0.0% of their mean size). Going from the one k-point to the mesh moved 1309 barriers of voids and vacancies by a mean of 0.05 eV (5% of their mean size), and a 3×3×3 mesh then moved 16 voids' barriers by a mean of 0.02 eV (1% of their mean size). VASP's r²SCAN, on the same structures, differed from 23 barriers by a mean of 0.005 eV (0.5% of their mean size). The test of a top's order left 13 voids' barriers unchanged, 12 of them in metallic glasses. Three more, in trial cells of nitrides, gave no comparison, as the repeat found a lower start. No larger cell was tried.", "the_host": {"cells": "3 periodic cells with no surface, chosen from four or five for a low energy and no strong Bragg peak, though so small a cell can be partly ordered or demixed. Learned potentials quenched them from the melt (NEP89, under 1 GPa, at about 2 and 10 K/ps). The learned PET-MAD-S 1.6 annealed each briefly and kept whichever of 580 or more local disturbances, swaps of unlike atoms among them, lowered it, and r²SCAN relaxed it to about zero stress. Such a glass can still settle further, and a deposited film can be more porous, less pure or crystalline.", "atoms_in_a_cell": {"Si": 72, "W": 36}, "in_r²SCAN_without_spin": {"density_g_cm3": 9.02, "one_cell's_rough_bulk_modulus_GPa": 180, "states_at_the_Fermi_level_per_eV_and_atom": 0.32, "mean_Bader_charges_e": {"Si": -0.1, "W": 0.2}}}, "over_the_hops": {"on_W_sites": {"substitution_energy_eV": {"count": 4, "mean": {"r²SCAN": 0.01, "PBEsol": -0.08, "RPBE": -0.05}, "r²SCAN's_range": [-0.33, 0.41], "r²SCAN's_standard_error": 0.15, "methods'_agreement_beyond_0.05_eV": {"on_each_member's_sign": {"agree": 3, "disagree": 0, "too_close_to_tell": 1}, "on_each_pair's_order": {"agree": 5, "disagree": 0, "too_close_to_tell": 1}}}, "binding_to_the_vacancy_eV": {"count": 4, "mean": {"r²SCAN": 0.42, "PBEsol": 0.33, "RPBE": 0.34}, "r²SCAN's_range": [-0.04, 0.63], "r²SCAN's_standard_error": 0.16, "methods'_agreement_beyond_0.05_eV": {"on_each_member's_sign": {"agree": 3, "disagree": 0, "too_close_to_tell": 1}, "on_each_pair's_order": {"agree": 4, "disagree": 1, "too_close_to_tell": 1}}}, "barrier_eV": {"count": 4, "mean": {"r²SCAN": 1.14, "PBEsol": 1.18, "RPBE": 1.04}, "r²SCAN's_range": [0.97, 1.25], "r²SCAN's_standard_error": 0.06, "methods'_agreement_beyond_0.05_eV": {"on_each_member's_sign": {"agree": 4, "disagree": 0}, "on_each_pair's_order": {"agree": 2, "disagree": 0, "too_close_to_tell": 4}}}, "activation_over_the_host's_own_atom_eV": {"count": 4, "mean": {"r²SCAN": -1.64, "PBEsol": -1.49, "RPBE": -1.53}, "r²SCAN's_range": [-1.89, -1.08], "r²SCAN's_standard_error": 0.19, "methods'_agreement_beyond_0.05_eV": {"on_each_member's_sign": {"agree": 4, "disagree": 0}, "on_each_pair's_order": {"agree": 4, "disagree": 0, "too_close_to_tell": 2}}}}}, "hops": [{"hop": 1, "cell": 1, "between_sites_of": "W", "barrier_eV": {"r²SCAN": 1.17, "PBEsol": 1.15, "RPBE": 1.06}, "end_over_start_eV": {"r²SCAN": 0.22, "PBEsol": 0.17, "RPBE": 0.16}, "substitution_energy_eV": {"r²SCAN": 0.41, "PBEsol": 0.31, "RPBE": 0.36}, "binding_to_the_vacancy_eV": {"r²SCAN": -0.04, "PBEsol": -0.05, "RPBE": -0.02}, "activation_over_the_host's_own_atom_eV": {"r²SCAN": -1.89, "PBEsol": -1.67, "RPBE": -1.77}, "barrier_of_the_host's_own_atom_eV": {"r²SCAN": 3.1, "PBEsol": 2.87, "RPBE": 2.85}, "vacancy's_formation_energy_with_no_guest_eV": {"PBEsol": 0.67, "RPBE": 0.39}, "log10_of_the_hop's_rate_per_s": {"100 °C": {"r²SCAN": -2.8, "PBEsol": -2.6, "RPBE": -1.4, "spread": 1.4}, "400 °C": {"r²SCAN": 4.4, "PBEsol": 4.5, "RPBE": 5.2, "spread": 0.8}}, "in_r²SCAN": {"with_no_vacancy": {"distance_from_the_site_Å": 0.4, "neighbours": {"Si": {"count": 8, "shortest_Å": 2.41, "mean_Å": 2.56}, "W": {"count": 2, "shortest_Å": 3.02, "mean_Å": 3.14}}, "charge_e": -0.83, "volume_Å³": 17.4, "moment_μB": 0.0}, "at_the_start": {"neighbours": {"Si": {"count": 8, "shortest_Å": 2.47, "mean_Å": 2.56}, "W": {"count": 1, "shortest_Å": 3.27, "mean_Å": 3.27}}, "charge_e": -0.84, "volume_Å³": 18.3, "moment_μB": 0.0, "atoms_near": "Si -1.09 1.68 1.44; Si -1.26 -1.14 1.80; Si -0.33 -2.07 -1.34; Si 1.22 -1.95 1.06; Si -2.24 0.69 -1.02; Si 2.22 0.71 1.12; Si -0.22 0.39 -2.63; Si 0.96 2.08 -1.43; W -2.84 -1.63 -0.06; Si 2.87 0.73 -1.74"}, "at_the_top": {"neighbours": {"Si": {"count": 5, "shortest_Å": 2.37, "mean_Å": 2.52}}, "charge_e": -0.6, "volume_Å³": 18.4, "moment_μB": 0.0, "atoms_near": "Si -1.54 -1.65 -0.71; Si 0.01 -0.23 2.42; Si 1.43 1.59 1.16; Si -2.18 0.51 1.33; Si 1.81 1.26 -1.63; Si -0.09 2.72 -1.35; Si -1.32 1.04 -2.54; Si 2.61 -1.18 1.22; Si -1.59 2.65 0.49; Si 1.29 -2.97 -0.01; Si 0.08 -0.76 -3.20"}, "moving_most_across_the_top": "the guest", "at_the_end": {"neighbours": {"Si": {"count": 6, "shortest_Å": 2.35, "mean_Å": 2.6}, "W": {"count": 2, "shortest_Å": 2.96, "mean_Å": 3.12}}, "charge_e": -0.7, "volume_Å³": 19.2, "moment_μB": 0.0}, "jump_Å": 3.0, "neighbours_left_behind": 8, "other_atoms_that_moved_over_1_Å": ["Si 1.9", "Si 1.3", "Si 1.1", "Si 1.1"], "band": [[0.0, 0.0], [0.0, 0.0], [0.1, 0.05], [0.1, 0.32], [0.1, 0.2], [0.1, 0.5], [0.2, 0.71], [1.1, 1.17], [2.2, 0.6], [2.6, 0.67], [3.0, 0.16]], "moved_with_spin": false, "rise_in_the_cell's_pressure_from_start_to_top_GPa": -0.3, "estimated_change_at_a_relaxed_volume_eV": {"barrier": 0.0}}}, {"hop": 2, "cell": 1, "between_sites_of": "W", "barrier_eV": {"r²SCAN": 1.18, "PBEsol": 1.16, "RPBE": 1.01}, "end_over_start_eV": {"r²SCAN": -0.33, "PBEsol": -0.27, "RPBE": -0.25}, "substitution_energy_eV": {"r²SCAN": -0.08, "PBEsol": -0.32, "RPBE": -0.22}, "binding_to_the_vacancy_eV": {"r²SCAN": 0.63, "PBEsol": 0.3, "RPBE": 0.37}, "activation_over_the_host's_own_atom_eV": {"r²SCAN": -1.78, "PBEsol": -1.57, "RPBE": -1.6}, "barrier_of_the_host's_own_atom_eV": {"r²SCAN": 2.32, "PBEsol": 2.43, "RPBE": 2.23}, "vacancy's_formation_energy_with_no_guest_eV": {"r²SCAN": 2.34, "PBEsol": 2.19, "RPBE": 1.98}, "log10_of_the_hop's_rate_per_s": {"100 °C": {"r²SCAN": -3.0, "PBEsol": -2.8, "RPBE": -0.8, "spread": 2.2}, "400 °C": {"r²SCAN": 4.3, "PBEsol": 4.5, "RPBE": 5.6, "spread": 1.3}}, "in_r²SCAN": {"with_no_vacancy": {"distance_from_the_site_Å": 0.3, "neighbours": {"Si": {"count": 7, "shortest_Å": 2.43, "mean_Å": 2.63}, "W": {"count": 5, "shortest_Å": 2.83, "mean_Å": 2.97}}, "charge_e": -0.71, "volume_Å³": 15.9, "moment_μB": 0.0}, "at_the_start": {"neighbours": {"Si": {"count": 6, "shortest_Å": 2.39, "mean_Å": 2.57}, "W": {"count": 4, "shortest_Å": 2.92, "mean_Å": 2.97}}, "charge_e": -0.76, "volume_Å³": 17.4, "moment_μB": 0.0, "atoms_near": "Si -1.13 -1.01 -1.84; Si 0.08 -1.40 2.01; Si 1.77 -1.12 -1.27; Si -0.43 2.12 -1.37; Si -2.40 -0.98 0.59; W 2.50 -1.03 1.10; Si -0.78 2.59 1.12; W -2.64 1.27 -0.39; W 1.26 1.30 2.36; W -1.70 0.54 2.47; Si 2.13 1.47 -1.69; Si 1.76 2.84 0.26"}, "at_the_top": {"neighbours": {"Si": {"count": 4, "shortest_Å": 2.3, "mean_Å": 2.35}, "W": {"count": 2, "shortest_Å": 2.87, "mean_Å": 3.06}}, "charge_e": -0.85, "volume_Å³": 19.9, "moment_μB": 0.0, "atoms_near": "Si 0.47 -0.08 2.25; Si -1.08 0.79 -1.91; Si -2.34 0.13 0.39; Si 1.87 -0.24 -1.45; W 2.70 -0.12 0.94; Si -0.32 -2.75 1.66; W -1.61 1.59 2.33; Si -2.68 -1.53 -1.39; W 1.42 2.31 2.24; Si 2.34 -2.64 0.46; W -2.55 2.42 -0.62; Si -0.33 3.23 -1.52"}, "moving_most_across_the_top": "the guest", "at_the_end": {"neighbours": {"Si": {"count": 8, "shortest_Å": 2.47, "mean_Å": 2.6}, "W": {"count": 1, "shortest_Å": 3.2, "mean_Å": 3.2}}, "charge_e": -0.65, "volume_Å³": 17.4, "moment_μB": 0.0}, "jump_Å": 2.47, "neighbours_left_behind": 5, "other_atoms_that_moved_over_1_Å": [], "band": [[0.0, 0.0], [0.0, -0.01], [0.1, 0.04], [0.1, 0.2], [0.5, 0.6], [1.1, 1.07], [1.6, 0.64], [2.1, -0.09], [2.4, -0.34], [2.5, -0.43], [2.5, -0.43]], "band's_warnings": ["neb_end_point"], "moved_with_spin": false, "rise_in_the_cell's_pressure_from_start_to_top_GPa": 0.32, "estimated_change_at_a_relaxed_volume_eV": {"barrier": 0.0}}}, {"hop": 3, "cell": 2, "between_sites_of": "W", "barrier_eV": {"r²SCAN": 0.97, "RPBE": 0.98}, "end_over_start_eV": {"r²SCAN": 0.43, "PBEsol": 0.3, "RPBE": 0.3}, "substitution_energy_eV": {"r²SCAN": -0.33, "PBEsol": -0.33, "RPBE": -0.34}, "binding_to_the_vacancy_eV": {"r²SCAN": 0.62, "PBEsol": 0.63, "RPBE": 0.56}, "activation_over_the_host's_own_atom_eV": {"r²SCAN": -1.08, "PBEsol": -1.04, "RPBE": -1.05}, "barrier_of_the_host's_own_atom_eV": {"r²SCAN": 1.42, "PBEsol": 1.6, "RPBE": 1.46}, "vacancy's_formation_energy_with_no_guest_eV": {"PBEsol": 1.51, "RPBE": 1.26}, "log10_of_the_hop's_rate_per_s": {"100 °C": {"r²SCAN": -0.2, "PBEsol": -3.2, "RPBE": -0.3, "spread": 3.0}, "400 °C": {"r²SCAN": 5.9, "PBEsol": 4.2, "RPBE": 5.8, "spread": 1.7}}, "in_r²SCAN": {"with_no_vacancy": {"distance_from_the_site_Å": 0.7, "neighbours": {"Si": {"count": 6, "shortest_Å": 2.45, "mean_Å": 2.53}, "W": {"count": 3, "shortest_Å": 2.77, "mean_Å": 2.92}}, "charge_e": -0.71, "volume_Å³": 17.4, "moment_μB": 0.0}, "at_the_start": {"neighbours": {"Si": {"count": 6, "shortest_Å": 2.38, "mean_Å": 2.54}, "W": {"count": 4, "shortest_Å": 2.97, "mean_Å": 3.16}}, "charge_e": -0.66, "volume_Å³": 18.5, "moment_μB": 0.0, "atoms_near": "Si 0.68 -0.08 -2.28; Si -0.58 -2.30 0.70; Si -2.41 0.62 -0.54; Si 2.47 0.23 0.59; Si -0.24 0.11 2.60; Si -0.79 2.54 0.43; W 1.26 2.09 1.70; W -2.45 -0.64 1.57; W -2.36 -1.97 -1.18; W -1.74 -0.09 -2.90"}, "at_the_top": {"neighbours": {"Si": {"count": 7, "shortest_Å": 2.39, "mean_Å": 2.58}}, "charge_e": -0.76, "volume_Å³": 18.8, "moment_μB": 0.0, "atoms_near": "Si -0.26 1.25 -2.03; Si 1.92 -0.60 -1.34; Si 1.51 1.69 0.88; Si -1.97 -0.95 1.10; Si 1.45 -2.02 0.64; Si -0.06 -1.25 2.56; Si -1.53 -2.31 -0.97; Si -1.43 1.43 2.51; Si 2.80 -0.27 1.80; Si 2.21 1.99 -1.88; Si 0.31 -2.55 -2.49"}, "moving_most_across_the_top": "the guest", "at_the_end": {"neighbours": {"Si": {"count": 8, "shortest_Å": 2.43, "mean_Å": 2.6}, "W": {"count": 3, "shortest_Å": 3.05, "mean_Å": 3.21}}, "charge_e": -0.81, "volume_Å³": 18.0, "moment_μB": 0.0}, "jump_Å": 2.46, "neighbours_left_behind": 5, "other_atoms_that_moved_over_1_Å": [], "band": [[0.0, 0.0], [0.3, 0.16], [1.0, 0.63], [1.6, 0.66], [1.9, 0.49], [1.9, 0.52], [1.8, 0.94], [2.1, 0.6], [2.4, 0.37], [2.4, 0.32], [2.5, 0.37]], "band's_warnings": ["neb_end_point"], "other_bands'_tops_eV": ["1.07"], "moved_with_spin": false, "rise_in_the_cell's_pressure_from_start_to_top_GPa": 0.6, "estimated_change_at_a_relaxed_volume_eV": {"barrier": 0.0}}}, {"hop": 4, "cell": 3, "between_sites_of": "W", "barrier_eV": {"r²SCAN": 1.25, "PBEsol": 1.23, "RPBE": 1.12}, "end_over_start_eV": {"r²SCAN": 0.86, "PBEsol": 0.9, "RPBE": 0.82}, "substitution_energy_eV": {"r²SCAN": 0.03, "PBEsol": 0.0, "RPBE": 0.02}, "binding_to_the_vacancy_eV": {"r²SCAN": 0.49, "PBEsol": 0.43, "RPBE": 0.43}, "activation_over_the_host's_own_atom_eV": {"r²SCAN": -1.79, "PBEsol": -1.68, "RPBE": -1.71}, "barrier_of_the_host's_own_atom_eV": {"r²SCAN": 2.56, "PBEsol": 2.48, "RPBE": 2.4}, "vacancy's_formation_energy_with_no_guest_eV": {"r²SCAN": 1.39, "PBEsol": 1.53, "RPBE": 1.28}, "log10_of_the_hop's_rate_per_s": {"100 °C": {"r²SCAN": -4.0, "PBEsol": -3.7, "RPBE": -2.3, "spread": 1.7}, "400 °C": {"r²SCAN": 3.8, "PBEsol": 4.0, "RPBE": 4.7, "spread": 0.9}}, "in_r²SCAN": {"with_no_vacancy": {"distance_from_the_site_Å": 0.2, "neighbours": {"Si": {"count": 6, "shortest_Å": 2.34, "mean_Å": 2.47}, "W": {"count": 3, "shortest_Å": 3.06, "mean_Å": 3.11}}, "charge_e": -0.84, "volume_Å³": 17.0, "moment_μB": 0.0}, "at_the_start": {"neighbours": {"Si": {"count": 7, "shortest_Å": 2.3, "mean_Å": 2.53}, "W": {"count": 2, "shortest_Å": 3.02, "mean_Å": 3.08}}, "charge_e": -0.9, "volume_Å³": 17.6, "moment_μB": 0.0, "atoms_near": "Si 1.89 -0.97 0.90; Si 0.54 0.82 2.22; Si -2.15 0.76 -0.83; Si -0.43 -2.38 -0.61; Si 0.97 -0.37 -2.31; Si 1.16 1.87 -1.37; Si -0.95 -2.16 1.74; Si -2.64 0.28 1.43; W -1.48 -1.01 -2.43; W 2.73 1.40 0.61; Si -1.20 2.96 -0.79"}, "at_the_top": {"neighbours": {"Si": {"count": 7, "shortest_Å": 2.3, "mean_Å": 2.55}, "W": {"count": 2, "shortest_Å": 3.25, "mean_Å": 3.32}}, "charge_e": -0.73, "volume_Å³": 18.2, "moment_μB": 0.0, "atoms_near": "Si 1.99 -0.92 0.67; Si -1.75 -1.56 -0.02; Si -0.09 1.15 -2.24; Si -0.34 -1.00 2.34; Si -0.92 -1.13 -2.18; Si 2.14 1.36 1.03; Si -2.33 0.79 1.28; Si -0.30 1.54 2.55; W 2.11 2.06 -1.36; Si -0.13 3.24 -0.84; W -3.08 0.12 -1.41; Si -2.53 2.50 -0.46"}, "moving_most_across_the_top": "the guest", "at_the_end": {"neighbours": {"Si": {"count": 7, "shortest_Å": 2.33, "mean_Å": 2.52}, "W": {"count": 1, "shortest_Å": 3.26, "mean_Å": 3.26}}, "charge_e": null, "moment_μB": 0.0}, "jump_Å": 3.3, "neighbours_left_behind": 8, "other_atoms_that_moved_over_1_Å": [], "band": [[0.0, 0.0], [0.2, 0.04], [1.5, 0.54], [1.6, 0.91], [1.5, 0.73], [1.6, 0.96], [1.6, 0.53], [1.8, 0.73], [2.6, 1.2], [3.2, 0.96], [3.3, 0.85]], "band's_warnings": ["neb_end_point"], "moved_with_spin": false, "rise_in_the_cell's_pressure_from_start_to_top_GPa": 0.36, "estimated_change_at_a_relaxed_volume_eV": {"barrier": 0.0}}}], "run_times": ["r²SCAN relaxations and elastic bands in our DFT code, for a hop into a vacancy, 4 runs (107 atoms): 31 to 55 s each on one H200.", "searches for lower electronic states, and single points in r²SCAN, PBEsol and RPBE, in our DFT code, 6 runs (107 to 108 atoms): 21 to 77 s each on one H200.", "a search for paths on the learned potential PET-MAD-S 1.6, 4 runs (107 atoms): 804 to 830 s each on 4 vCPUs (AMD EPYC).", "r²SCAN relaxations and elastic bands in our DFT code, for a hop into a vacancy, 4 runs (107 atoms): 35 to 55 s each on one H100.", "searches for lower electronic states, and single points in r²SCAN, PBEsol and RPBE, in our DFT code, 9 runs (107 to 108 atoms): 25 to 71 s each on one H100.", "r²SCAN relaxations in our DFT code, of a guest on the host's site, 4 runs (108 atoms): 135 to 302 s each on 8 vCPUs (AMD EPYC, AMD EPYC 9755, Intel Xeon).", "r²SCAN relaxation of an element's crystal in our DFT code, 2 runs (1 atoms): 9 s each on 8 vCPUs (AMD EPYC).", "PBEsol relaxation of an element's crystal in our DFT code, 2 runs (1 atoms): 7 to 9 s each on 8 vCPUs (AMD EPYC).", "RPBE relaxation of an element's crystal in our DFT code, 2 runs (1 atoms): 8 s each on 8 vCPUs (AMD EPYC)."]}